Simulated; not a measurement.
{"formula": "SrY2Te4", "space_group": "Pnma", "property": "relaxed structure and formation energy", "method": {"name": "r²SCAN+rVV10", "program": "dft"}, "notes": ["A learned potential took the relaxation's first steps, and DFT finished it. No distortion of lower symmetry was looked for, except any that an order of spins or orbitals brings, so the crystal may be unstable against one.", "The values with spin–orbit coupling rest on a further run, with no atom moved. All the others leave it out.", "The hull is built from a list of measured and predicted phases of these elements, in the same method. Most of those were relaxed by a learned potential and then loosely by DFT, which in a few left the potential's cell as it was.", "In our tests the cohesive energies of 22 transition metals missed by 0.4 eV per atom on average, and a compound carries its elements' errors in proportion.", "A label such as Y1 counts that element's sites, in the structure's order.", "The formation energy is relative to fcc Sr (ferromagnetic in r²SCAN+rVV10, unlike the real metal; the moments lower that metal by about 8 meV per Sr atom), hcp Y (ferromagnetic in r²SCAN+rVV10, unlike the real metal; the moments lower that metal by about 40 meV per Y atom) and trigonal Te.", "Our list of phases has no other structure of this formula, so none was compared.", "Without spin–orbit coupling, a narrow gap in r²SCAN+rVV10 of a compound of Sb, Te, Hg or Tl can be too wide as well as too narrow.", "With spin–orbit coupling a gap in r²SCAN+rVV10 is usually too narrow, so it needn't be nearer the real one than the gap without."], "caution": "Some of these results are doubtful; see the notes after them.", "values": {"formation_energy_eV_per_atom": -1.789, "energy_above_hull_meV_per_atom": 0, "cohesive_energy_eV_per_atom": 4.74, "band_gap_eV": 1.13, "gap_is_direct": true, "least_direct_gap_eV": 1.13, "density_g_per_cm3": 5.4, "volume_Å3_per_atom": 34.11, "magnetic_order": "none", "formation_energy_with_spin_orbit_eV_per_atom": -1.78, "band_gap_with_spin_orbit_eV": 0.94, "least_direct_gap_with_spin_orbit_eV": 0.94, "dimensions_of_bonding": 3, "is_polar": false, "nearest_neighbours_Å": {"Y–Te": 3.02, "Sr–Te": 3.41}, "neighbours": {"Sr": "8 Te at 3.41 to 3.78 Å", "Y1 and Y2": "6 Te at 3.02 to 3.11 Å [YTe₆ octahedron, angles 84 to 100°]", "Te1 and Te3": "3 Y at 3.05 to 3.08 Å and 2 Sr at 3.42 to 3.47 Å", "Te2": "3 Y (2 at 3.10 and 1 at 3.11 Å) and 2 Sr at 3.41 Å", "Te4": "3 Y at 3.02 Å and 2 Sr at 3.60 and 3.78 Å"}, "lowest_mixture_of_other_formulas": [{"formula": "Y2Te3", "space_group": "Fddd", "share_of_atoms": 0.714, "formation_energy_eV_per_atom": -1.685, "structure_is_from": "the Materials Project"}, {"formula": "SrTe", "space_group": "Fm-3m", "share_of_atoms": 0.286, "formation_energy_eV_per_atom": -2.04, "structure_is_from": "the Materials Project"}], "energy_above_that_mixture_meV_per_atom": -3}, "structure": {"cell": {"a": 13.608, "b": 4.398, "c": 15.959}, "sites": [["Sr", "4c", 0.2405, 0.25, 0.1701], ["Y", "4c", 0.0569, 0.25, 0.3883], ["Y", "4c", 0.0869, 0.25, 0.9063], ["Te", "4c", 0.0957, 0.25, 0.5763], ["Te", "4c", 0.2971, 0.25, 0.8305], ["Te", "4c", 0.371, 0.25, 0.5363], ["Te", "4c", 0.4677, 0.25, 0.2853]], "relaxed_in": "r²SCAN+rVV10", "before_relaxation": {"source": "a calculated one from the Alexandria database", "space_group": "Pnma", "cell": {"a": 13.718, "b": 4.425, "c": 16.064}, "sites": [["Sr", "4c", 0.2409, 0.25, 0.1712], ["Y", "4c", 0.0559, 0.25, 0.388], ["Y", "4c", 0.0872, 0.25, 0.9069], ["Te", "4c", 0.0957, 0.25, 0.5759], ["Te", "4c", 0.2976, 0.25, 0.831], ["Te", "4c", 0.3713, 0.25, 0.537], ["Te", "4c", 0.4661, 0.25, 0.2854]]}}, "notes_on_the_results": {"notes": ["Through its 8 Te, Sr shares faces with 2 Sr and 2 Y, edges with 5 Y, and corners with 2 Sr and 8 Y. Through its 6 Te, Y1 shares faces with 2 Sr, edges with 4 Y, and corners with 6 Sr and 4 Y (Y–Te–Y 118 to 133°). Through its 6 Te, Y2 shares edges with 5 Sr and 4 Y, and corners with 2 Sr and 4 Y (Y–Te–Y 118 to 133°).", "The relaxed crystal is itself among the listed phases, one built by analogy with a form of BaY₂Te₄.", "No moments survive from a start with parallel spins.", "The band gap is direct, at Γ.", "Its band edges weren't searched for again with spin–orbit coupling, so its gap with that may be too wide."], "on_the_method": {"known_error": "On compounds with a large volume per atom in our tests, it missed measured formation enthalpies by 0.06 eV per atom and volumes by 1.7% on average. Its competing phases and elements may have used any of our builds. Put on one zero, their energies agreed within 0.13 meV per atom in nine of ten, but about one magnetic run in fifty ended in another state."}}, "run_times": {"relaxation_and_ground_state": ["The learned potential PET-MAD, first guess at the structure, which DFT may not use (28 atoms): 13 s on 4 vCPUs (Intel Xeon).", "r²SCAN+rVV10 single point, 2 runs (28 atoms): 20 s (60 k-points) and 23 s (12 k-points, spin-polarised) on 16 vCPUs (AMD EPYC).", "r²SCAN+rVV10 single point (28 atoms, 8 k-points): 20 s on 4 vCPUs (AMD EPYC).", "r²SCAN+rVV10 relaxation (28 atoms, 12 k-points, 5 steps): 19 s on 16 vCPUs (AMD EPYC).", "r²SCAN+rVV10 single point with band energies, 2 runs (28 atoms, 12 k-points): 15 s (bands at 4 k-points) and 31 s (bands at 29 k-points) on 16 vCPUs (AMD EPYC).", "r²SCAN+rVV10+SOC single point with band energies (28 atoms, 8 k-points, bands at 11 k-points): 46 s on 16 vCPUs (AMD EPYC).", "Together these used 43 vCPU-minutes."]}}